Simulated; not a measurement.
{"series": "dissociative adsorption, as the cover of the other sites changes (reaction: SiH₃Cl(g) → SiH₂Cl* + H*; crystal: Si; face: (001)-2×1; at neighbouring atoms of two dimers in one row (bare Si and bare Si))", "what_changes": "the cover of the other sites", "about": "These values are gathered from the members' own records, and the series may have further members that aren't given here. A pair of members is compared in the methods that have both. The methods disagree on it if two put it in opposite orders, each by more than any stated margin, and it's otherwise too close to tell if one is within that margin. Signs are counted likewise. A percentage is null where the mean size is within the margin. Agreement between methods doesn't show that they're right.", "quantities": [{"quantity": "the barrier from the lowest earlier minimum on the surface to the saddle, in eV", "methods_and_checks": ["Plane-wave PAW DFT on slabs in the DFT code, with no zero-point terms. A learned potential proposed the structures, r²SCAN+rVV10 converged them, and any other method is a single point on those. This sort of step missed our check against measurements. Against 3 measured activation energies of hydrides' and HCl's sticking on Si(001) and Ge(001), with zero-point terms added and the lowest of our mechanisms for each, r²SCAN+rVV10 was off by 0.33 eV on average (98% of their mean size), and too low in each. On the same structures the error was 0.26 eV (77%) in HSE06-D3(BJ), 0.21 eV (62%) in rev-vdW-DF2, 0.19 eV (57%) in RPBE. An apparent activation energy of sticking is only a rough measure of the saddle's energy from the gas. RPBE has no dispersion term, so can put a state that dispersion binds, as it does a large adsorbed molecule, far too high. The methods' agreement is therefore also counted without it."], "members": [{"member": "H", "note": "Its own record lists a doubt.", "r²SCAN+rVV10": 0.06, "HSE06-D3(BJ)": 0.03, "rev-vdW-DF2": -0.07, "RPBE": -0.03}, {"member": "none", "note": "Its own record lists a doubt.", "r²SCAN+rVV10": 0.36, "HSE06-D3(BJ)": 0.39, "rev-vdW-DF2": 0.31, "RPBE": 0.46}], "agreement": {"margin": 0.03, "all methods but RPBE": {"on_each_member's_sign": {"agree": 1, "disagree": 1}, "on_each_pair's_order": {"agree": 1, "disagree": 0}}, "all methods": {"on_each_member's_sign": {"agree": 1, "disagree": 1}, "on_each_pair's_order": {"agree": 1, "disagree": 0}}, "HSE06-D3(BJ) against r²SCAN+rVV10": {"on_each_member's_sign": {"agree": 1, "disagree": 0, "too_close_to_tell": 1}, "on_each_pair's_order": {"agree": 1, "disagree": 0}, "mean_difference": 0.0, "mean_absolute_difference_as_percent_of_the_mean_size": 14.3, "mean_absolute_difference_in_changes_between_members_as_percent_of_their_mean_size": 20.0}, "rev-vdW-DF2 against r²SCAN+rVV10": {"on_each_member's_sign": {"agree": 1, "disagree": 1}, "on_each_pair's_order": {"agree": 1, "disagree": 0}, "mean_difference": -0.09, "mean_absolute_difference_as_percent_of_the_mean_size": 42.9, "mean_absolute_difference_in_changes_between_members_as_percent_of_their_mean_size": 26.7}, "RPBE against r²SCAN+rVV10": {"on_each_member's_sign": {"agree": 1, "disagree": 0, "too_close_to_tell": 1}, "on_each_pair's_order": {"agree": 1, "disagree": 0}, "mean_difference": 0.005, "mean_absolute_difference_as_percent_of_the_mean_size": 45.2, "mean_absolute_difference_in_changes_between_members_as_percent_of_their_mean_size": 63.3}}}, {"quantity": "the largest rise on the whole way from the reactants to the products, any desorption included, in eV", "methods_and_checks": ["Plane-wave PAW DFT on slabs in the DFT code, with no zero-point terms. A learned potential proposed the structures, r²SCAN+rVV10 converged them, and any other method is a single point on those. This sort of step missed our check against measurements. Against 3 measured activation energies of hydrides' and HCl's sticking on Si(001) and Ge(001), with zero-point terms added and the lowest of our mechanisms for each, r²SCAN+rVV10 was off by 0.33 eV on average (98% of their mean size), and too low in each. On the same structures the error was 0.26 eV (77%) in HSE06-D3(BJ), 0.21 eV (62%) in rev-vdW-DF2, 0.19 eV (57%) in RPBE. An apparent activation energy of sticking is only a rough measure of the saddle's energy from the gas. RPBE has no dispersion term, so can put a state that dispersion binds, as it does a large adsorbed molecule, far too high. The methods' agreement is therefore also counted without it."], "members": [{"member": "H", "note": "Its own record lists a doubt.", "r²SCAN+rVV10": 0.06, "HSE06-D3(BJ)": 0.03, "rev-vdW-DF2": 0.0, "RPBE": 0.1}, {"member": "none", "note": "Its own record lists a doubt.", "r²SCAN+rVV10": 0.36, "HSE06-D3(BJ)": 0.39, "rev-vdW-DF2": 0.31, "RPBE": 0.46}], "agreement": {"margin": 0.03, "all methods but RPBE": {"on_each_member's_sign": {"agree": 1, "disagree": 0, "too_close_to_tell": 1}, "on_each_pair's_order": {"agree": 1, "disagree": 0}}, "all methods": {"on_each_member's_sign": {"agree": 1, "disagree": 0, "too_close_to_tell": 1}, "on_each_pair's_order": {"agree": 1, "disagree": 0}}, "HSE06-D3(BJ) against r²SCAN+rVV10": {"on_each_member's_sign": {"agree": 1, "disagree": 0, "too_close_to_tell": 1}, "on_each_pair's_order": {"agree": 1, "disagree": 0}, "mean_difference": 0.0, "mean_absolute_difference_as_percent_of_the_mean_size": 14.3, "mean_absolute_difference_in_changes_between_members_as_percent_of_their_mean_size": 20.0}, "rev-vdW-DF2 against r²SCAN+rVV10": {"on_each_member's_sign": {"agree": 1, "disagree": 0, "too_close_to_tell": 1}, "on_each_pair's_order": {"agree": 1, "disagree": 0}, "mean_difference": -0.055, "mean_absolute_difference_as_percent_of_the_mean_size": 26.2, "mean_absolute_difference_in_changes_between_members_as_percent_of_their_mean_size": 3.3}, "RPBE against r²SCAN+rVV10": {"on_each_member's_sign": {"agree": 2, "disagree": 0}, "on_each_pair's_order": {"agree": 1, "disagree": 0}, "mean_difference": 0.07, "mean_absolute_difference_as_percent_of_the_mean_size": 33.3, "mean_absolute_difference_in_changes_between_members_as_percent_of_their_mean_size": 20.0}}}, {"quantity": "the saddle's energy from the gas, in eV", "methods_and_checks": ["Plane-wave PAW DFT on slabs in the DFT code, with no zero-point terms. A learned potential proposed the structures, r²SCAN+rVV10 converged them, and any other method is a single point on those. This sort of step missed our check against measurements. Against 3 measured activation energies of hydrides' and HCl's sticking on Si(001) and Ge(001), with zero-point terms added and the lowest of our mechanisms for each, r²SCAN+rVV10 was off by 0.33 eV on average (98% of their mean size), and too low in each. On the same structures the error was 0.26 eV (77%) in HSE06-D3(BJ), 0.21 eV (62%) in rev-vdW-DF2, 0.19 eV (57%) in RPBE. An apparent activation energy of sticking is only a rough measure of the saddle's energy from the gas. RPBE has no dispersion term, so can put a state that dispersion binds, as it does a large adsorbed molecule, far too high. The methods' agreement is therefore also counted without it."], "members": [{"member": "H", "note": "Its own record lists a doubt.", "r²SCAN+rVV10": -0.27, "HSE06-D3(BJ)": -0.46, "rev-vdW-DF2": -0.48, "RPBE": 0.07}, {"member": "none", "note": "Its own record lists a doubt.", "r²SCAN+rVV10": -0.12, "HSE06-D3(BJ)": -0.21, "rev-vdW-DF2": -0.11, "RPBE": 0.45}], "agreement": {"margin": 0.03, "all methods but RPBE": {"on_each_member's_sign": {"agree": 2, "disagree": 0}, "on_each_pair's_order": {"agree": 1, "disagree": 0}}, "all methods": {"on_each_member's_sign": {"agree": 0, "disagree": 2}, "on_each_pair's_order": {"agree": 1, "disagree": 0}}, "HSE06-D3(BJ) against r²SCAN+rVV10": {"on_each_member's_sign": {"agree": 2, "disagree": 0}, "on_each_pair's_order": {"agree": 1, "disagree": 0}, "mean_difference": -0.14, "mean_absolute_difference_as_percent_of_the_mean_size": 71.8, "mean_absolute_difference_in_changes_between_members_as_percent_of_their_mean_size": 66.7}, "rev-vdW-DF2 against r²SCAN+rVV10": {"on_each_member's_sign": {"agree": 2, "disagree": 0}, "on_each_pair's_order": {"agree": 1, "disagree": 0}, "mean_difference": -0.1, "mean_absolute_difference_as_percent_of_the_mean_size": 56.4, "mean_absolute_difference_in_changes_between_members_as_percent_of_their_mean_size": 146.7}, "RPBE against r²SCAN+rVV10": {"on_each_member's_sign": {"agree": 0, "disagree": 2}, "on_each_pair's_order": {"agree": 1, "disagree": 0}, "mean_difference": 0.455, "mean_absolute_difference_as_percent_of_the_mean_size": 233.3, "mean_absolute_difference_in_changes_between_members_as_percent_of_their_mean_size": 153.3}}}, {"quantity": "the adsorption energy, in eV", "methods_and_checks": ["Plane-wave PAW DFT on slabs in the DFT code, with no zero-point terms. A learned potential proposed the structures, r²SCAN+rVV10 converged them, and any other method is a single point on those. This sort of step missed our check against measurements. Against 3 measured activation energies of hydrides' and HCl's sticking on Si(001) and Ge(001), with zero-point terms added and the lowest of our mechanisms for each, r²SCAN+rVV10 was off by 0.33 eV on average (98% of their mean size), and too low in each. On the same structures the error was 0.26 eV (77%) in HSE06-D3(BJ), 0.21 eV (62%) in rev-vdW-DF2, 0.19 eV (57%) in RPBE. An apparent activation energy of sticking is only a rough measure of the saddle's energy from the gas. RPBE has no dispersion term, so can put a state that dispersion binds, as it does a large adsorbed molecule, far too high. The methods' agreement is therefore also counted without it."], "members": [{"member": "H", "note": "Its own record lists a doubt.", "r²SCAN+rVV10": -0.33, "HSE06-D3(BJ)": -0.49, "rev-vdW-DF2": -0.41, "RPBE": 0.1}, {"member": "none", "note": "Its own record lists a doubt.", "r²SCAN+rVV10": -0.48, "HSE06-D3(BJ)": -0.6, "rev-vdW-DF2": -0.42, "RPBE": -0.02}], "agreement": {"margin": 0.03, "all methods but RPBE": {"on_each_member's_sign": {"agree": 2, "disagree": 0}, "on_each_pair's_order": {"agree": 0, "disagree": 0, "too_close_to_tell": 1}}, "all methods": {"on_each_member's_sign": {"agree": 0, "disagree": 1, "too_close_to_tell": 1}, "on_each_pair's_order": {"agree": 0, "disagree": 0, "too_close_to_tell": 1}}, "HSE06-D3(BJ) against r²SCAN+rVV10": {"on_each_member's_sign": {"agree": 2, "disagree": 0}, "on_each_pair's_order": {"agree": 1, "disagree": 0}, "mean_difference": -0.14, "mean_absolute_difference_as_percent_of_the_mean_size": 34.6, "mean_absolute_difference_in_changes_between_members_as_percent_of_their_mean_size": 26.7}, "rev-vdW-DF2 against r²SCAN+rVV10": {"on_each_member's_sign": {"agree": 2, "disagree": 0}, "on_each_pair's_order": {"agree": 0, "disagree": 0, "too_close_to_tell": 1}, "mean_difference": -0.01, "mean_absolute_difference_as_percent_of_the_mean_size": 17.3, "mean_absolute_difference_in_changes_between_members_as_percent_of_their_mean_size": 93.3}, "RPBE against r²SCAN+rVV10": {"on_each_member's_sign": {"agree": 0, "disagree": 1, "too_close_to_tell": 1}, "on_each_pair's_order": {"agree": 1, "disagree": 0}, "mean_difference": 0.445, "mean_absolute_difference_as_percent_of_the_mean_size": 109.9, "mean_absolute_difference_in_changes_between_members_as_percent_of_their_mean_size": 20.0}}}, {"quantity": "the reaction energy, in eV", "methods_and_checks": ["Plane-wave PAW DFT on slabs in the DFT code, with no zero-point terms. A learned potential proposed the structures, r²SCAN+rVV10 converged them, and any other method is a single point on those. This sort of step missed our check against measurements. Against 3 measured activation energies of hydrides' and HCl's sticking on Si(001) and Ge(001), with zero-point terms added and the lowest of our mechanisms for each, r²SCAN+rVV10 was off by 0.33 eV on average (98% of their mean size), and too low in each. On the same structures the error was 0.26 eV (77%) in HSE06-D3(BJ), 0.21 eV (62%) in rev-vdW-DF2, 0.19 eV (57%) in RPBE. An apparent activation energy of sticking is only a rough measure of the saddle's energy from the gas. RPBE has no dispersion term, so can put a state that dispersion binds, as it does a large adsorbed molecule, far too high. The methods' agreement is therefore also counted without it."], "members": [{"member": "H", "note": "Its own record lists a doubt.", "r²SCAN+rVV10": -2.52, "HSE06-D3(BJ)": -2.68, "rev-vdW-DF2": -2.51, "RPBE": -2.02}, {"member": "none", "note": "Its own record lists a doubt.", "r²SCAN+rVV10": -2.28, "HSE06-D3(BJ)": -2.32, "rev-vdW-DF2": -1.87, "RPBE": -1.34}], "agreement": {"margin": 0.03, "all methods but RPBE": {"on_each_member's_sign": {"agree": 2, "disagree": 0}, "on_each_pair's_order": {"agree": 1, "disagree": 0}}, "all methods": {"on_each_member's_sign": {"agree": 2, "disagree": 0}, "on_each_pair's_order": {"agree": 1, "disagree": 0}}, "HSE06-D3(BJ) against r²SCAN+rVV10": {"on_each_member's_sign": {"agree": 2, "disagree": 0}, "on_each_pair's_order": {"agree": 1, "disagree": 0}, "mean_difference": -0.1, "mean_absolute_difference_as_percent_of_the_mean_size": 4.2, "mean_absolute_difference_in_changes_between_members_as_percent_of_their_mean_size": 50.0}, "rev-vdW-DF2 against r²SCAN+rVV10": {"on_each_member's_sign": {"agree": 2, "disagree": 0}, "on_each_pair's_order": {"agree": 1, "disagree": 0}, "mean_difference": 0.21, "mean_absolute_difference_as_percent_of_the_mean_size": 8.7, "mean_absolute_difference_in_changes_between_members_as_percent_of_their_mean_size": 166.7}, "RPBE against r²SCAN+rVV10": {"on_each_member's_sign": {"agree": 2, "disagree": 0}, "on_each_pair's_order": {"agree": 1, "disagree": 0}, "mean_difference": 0.72, "mean_absolute_difference_as_percent_of_the_mean_size": 30.0, "mean_absolute_difference_in_changes_between_members_as_percent_of_their_mean_size": 183.3}}}]}